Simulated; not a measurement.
{"formula": "InGa3N4", "space_group": "Cm", "property": "self-trapping of a carrier as a small polaron", "of": {"carrier": "hole"}, "method": {"name": "r²SCAN supercell at one k-point, searched from several distortions in PBEsol, with the carrier's self-interaction avoided by taking its energy from an orbital of the distorted, neutral cell and its forces from a run with a twentieth of it", "program": "VASP 6.6.1, with our DFT code for the permittivities", "known_error": "In 34 cases in oxides and halides, of which only three were free holes, it agreed with measurement on whether a carrier traps itself."}, "notes": ["A starting distortion around a single atom was calculated for N, and for no other element. A lower state may have been missed, since the starting structures covered three of the four sites of N.", "Only a few of the crystal's bonds and sites were distorted, so a trap elsewhere isn't ruled out.", "The remaining notes are on the crystal's structure and ground state.", "The gap in r²SCAN is typically 20 to 30% too narrow, by our tests."], "values": {"trapping_energy_eV": 0.0}, "structure": {"cell": {"a": 12.063, "b": 3.266, "c": 5.681, "beta": 117.8}, "sites": [["In", "2a", 0, 0, 0], ["Ga", "2a", 0.2459, 0, 0.5812], ["Ga", "2a", 0.4981, 0, 0.5038], ["Ga", "2a", 0.7542, 0, 0.0913], ["N", "2a", 0.1994, 0, 0.1997], ["N", "2a", 0.4265, 0, 0.7427], ["N", "2a", 0.6864, 0, 0.6925], ["N", "2a", 0.9374, 0, 0.2919]], "relaxed_in": "r²SCAN", "starting_structure": "an ordered model of a disordered alloy, made by putting other elements into a structure from the Materials Project or the Crystallography Open Database and relaxing it with the learned potential PET-OMat"}, "ground_state": {"method": "r²SCAN", "program": "our DFT code", "energy_above_hull_meV_per_atom": 55, "magnetic_order": "none"}, "notes_on_the_results": {"notes": ["The supercell has 72 atoms, and its images lie 9.8 Å apart. In that cell, at one mean-value k-point, away from Γ, VASP relaxed three starting distortions with PBEsol, in which none bound the hole, and then the likeliest of them with r²SCAN. In r²SCAN, at that k-point, the undistorted cell's highest filled orbital is 76% on N, 13% on Ga and 11% on In, counting only what lies within spheres about the atoms.", "No self-trapped hole was found. From the likeliest starting structure it spread too far to count as localised in both functionals, even when the forces that it exerts on the atoms were artificially increased. So the trapping energy is given as 0. A large polaron, wider than the cell, isn't ruled out."]}, "run_times": {"this_property": ["Our DFT code, r²SCAN single point (8 atoms, 96 k-points): 4 s on 4 vCPUs (AMD EPYC).", "Our DFT code, r²SCAN DFPT Γ-point phonons, permittivity and Born charges with their ground state (8 atoms, 240 k-points, 1,080-point k-mesh for the density and further k-points of its own for the field's response): 61 s on 16 vCPUs (AMD EPYC).", "pydefect, finite-size charge corrections, 2 runs: 3 s each on 4 vCPUs (AMD EPYC)."]}}